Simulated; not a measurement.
{"formula": "InGeS3", "space_group": "P-31m", "property": "self-trapping of a carrier as a small polaron", "of": {"carrier": "hole"}, "method": {"name": "r²SCAN+rVV10 supercell at one k-point, searched from several distortions in PBEsol, with the carrier's self-interaction avoided by taking its energy from an orbital of the distorted, neutral cell and its forces from a run with a twentieth of it, and corrected for the cell's size", "program": "VASP 6.6.1, with our DFT code for the permittivities, and pydefect 0.10.1 for the correction", "known_error": "In 34 cases in oxides and halides, of which only three were free holes, it agreed with measurement on whether a carrier traps itself."}, "notes": ["The supercell has 60 atoms, and its images lie 10.9 Å apart. In that cell, at one mean-value k-point, away from Γ, VASP relaxed five starting distortions with PBEsol, and then with r²SCAN+rVV10 the lowest that stayed localised. In r²SCAN+rVV10, at that k-point, the undistorted cell's highest filled orbital is 69% on S, 25% on Ge and 6% on In, counting only what lies within spheres about the atoms. The hole's level is the energy of the highest filled orbital of the distorted, neutral cell.", "The remaining notes are on the crystal's structure and ground state.", "The gap in r²SCAN+rVV10 is typically 20 to 30% too narrow, by our tests."], "caution": "Some of these results are doubtful; see the notes after them.", "values": {"trapping_energy_eV": null}, "structure": {"cell": {"a": 6.298, "c": 6.549}, "sites": [["In", "2c", "1/3", "2/3", 0], ["Ge", "2e", 0, 0, 0.1782], ["S", "6k", 0.3433, 0, 0.2581]], "relaxed_in": "r²SCAN+rVV10", "starting_structure": "a calculated one from the Alexandria database"}, "ground_state": {"method": "r²SCAN+rVV10", "program": "our DFT code", "energy_above_hull_meV_per_atom": 6, "magnetic_order": "none"}, "notes_on_the_results": {"notes": ["The numbers below aren't settled, and the hole may not be trapped at all, since it is spread over many atoms, and bound only by the correction for the cell's size.", "The hole may trap itself, but gains only 0.06 eV over a free one at the valence-band top, which is within this method's error. Its level lies 0.60 eV above that edge, and the distortion costs 0.54 eV of that. In this small cell the hole is on the verge of spreading out, so these numbers are for the lowest-energy structure in which it stayed localised. The true polaron may be a little wider, with a slightly different energy, and its level's depth is less certain than usual.", "16% of its orbital is on one Ge, with 16% on another Ge and 26% in all on four S nearby. The first Ge's 3 bonds to S, of 2.23 Å, shorten by 0.03 Å, and its bond to Ge, of 2.34 Å, lengthens by 0.20 Å.", "These energies already include pydefect's correction for the cell's small size, mostly for the ions' polarisation beyond it. It lowers the hole's energy by 0.14 eV and deepens its level by 0.26 eV, but those parts depend on the supercell, and only the totals belong to the crystal. The correction uses a high-frequency permittivity of 4.8 to 7.5 by axis, and a static permittivity of 5.4 to 15.0 by axis.", "Hopping barrier: not settled, since the carrier's equivalent sites lie too far apart for this cell.", "The remaining notes are on the crystal's structure and ground state.", "The crystal lies 6 meV per atom above another structure of this formula, one from our own calculations in space group R-3."]}, "run_times": {"this_property": ["Our DFT code, r²SCAN single point, 2 runs (10 atoms): 7 s (4×4×4 k-mesh) and 10 s (192 k-points) on 4 vCPUs (AMD EPYC).", "Our DFT code, r²SCAN single point with band energies, 2 runs (10 atoms, 4×4×4 k-mesh): 9 s (bands at 15 k-points) and 14 s (bands at 63 k-points) on 4 vCPUs (AMD EPYC).", "Our DFT code, r²SCAN DFPT Γ-point phonons, permittivity and Born charges with their ground state (10 atoms, 81 k-points, further k-points of its own for the field's response): 93 s on 4 vCPUs (Intel Xeon 6975P-C).", "pydefect, finite-size charge corrections, 2 runs: 4 s each on 4 vCPUs."]}}